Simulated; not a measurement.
{"formula": "Li2MnVF6", "space_group": "R3", "property": "magnetocrystalline anisotropy and orbital moments", "method": {"name": "r²SCAN with spin–orbit coupling, in the projected form, by second variation, without the spins' canting", "program": "dft", "known_error": "On insulators with first-row d³ or high-spin d⁵ ions in our tests, it missed the measured anisotropy by up to 0.35 meV per magnetic atom. On eight of those in the DFT code, second variation missed by up to 0.13 meV, which was half of that crystal's measured value, and gave the wrong sign for one with a tiny anisotropy. r²SCAN has no unique form for spins that can tilt. On 60 random magnets with small cells, in the DFT code but with older PAW data and coarser k-meshes, the spin–orbit part in its multicollinear form, which we trust less, differed from the projected form's by a median of 21%, and had the other sign for 6."}, "notes": ["The anisotropy is for 0 K, and includes the dipolar energy. We haven't tested the orbital moments against measurements.", "The remaining notes are on the crystal's structure and ground state.", "In our tests on five chlorides and bromides, the gap in r²SCAN with a U was up to 1.5 eV too narrow. We have tested no fluoride, whose gap may be several eV too narrow.", "r²SCAN+U can choose the wrong magnetic order, or give one to a crystal that really has none."], "caution": "Some of these results are doubtful; see the notes after them.", "structure": {"cell": {"a": 5.191, "c": 14.132}, "sites": [["Li", "3a", 0, 0, 0], ["Li", "3a", 0, 0, 0.4919], ["Mn", "3a", 0, 0, 0.2072], ["V", "3a", 0, 0, 0.7015], ["F", "9b", 0.011, 0.316, 0.1063], ["F", "9b", 0.0161, 0.6989, 0.6079]], "relaxed_in": "r²SCAN+U (U = 1.7 eV on Mn and 1 eV on V)", "starting_structure": "a calculated one from the Alexandria database"}, "values": {"anisotropy_constant_MJ_per_m3": -0.019, "anisotropy_energy_meV_per_magnetic_atom": -0.0066, "easy_plane_at_right_angles_to": "c", "direction_is_clear_of_the_known_error": false, "spin_magnetisation_T": 0.21, "orbital_moments_μB": {"spins along c": {"Mn": 0.003, "V": -0.026}, "spins along a": {"Mn": 0.003, "V": -0.026}}}, "ground_state": {"method": "r²SCAN+U", "program": "dft", "energy_above_hull_meV_per_atom": 23, "magnetic_order": "ferrimagnetic"}, "notes_on_the_results": {"notes": ["In the calculated order, spins are opposed in all of the Mn–V pairs at 3.76 Å and in all at 3.86 Å. The real crystal's pattern can be another.", "Spin–orbit coupling is added to the collinear state by second variation. In r²SCAN the spin moments within atomic spheres are Mn 4.21, V −2.26 μB. This calculation leaves out the U, so its moments and gap differ from the ground state's. The magnetic atoms are taken to be those of Mn and V. Without spin–orbit coupling, and on a rough k-mesh, the gap is about 2.1 eV.", "The spins come out lying in the plane at right angles to c. Along c they cost 0.0066 meV per magnetic atom more, so K = −0.0193 MJ/m³. K is less than semilocal functionals usually miss by in an insulator, so which direction is easier isn't settled.", "In meV per magnetic atom, the energy along a less that along c is made of +0.0037 from spin–orbit coupling in second variation and −0.0103 from the dipolar fields between the atoms (without a sample's shape). Half the change in each element's spin–orbit energy is Li +0.0000, Mn −0.0011, V +0.0042, F +0.0005. That splits what two elements cause together equally between them, and would add up to the first part if second order were exact.", "Orbital moments are means over a site's atoms, projected on orthogonalised (Löwdin) atomic orbitals, in second variation, and positive where parallel to the atom's spin.", "The anisotropy field 2|K|/M would be 0.228 T, but no field, magnetic hardness or energy product is given as a value, since K's sign isn't settled.", "The dipolar part is summed over the spin density of the run without spin–orbit coupling. It leaves out each atom's field on itself, taking an atom to be all the points that lie nearest to it. With touching spheres as the atoms, it would be −0.0078 meV per magnetic atom, in place of −0.0103.", "In its projected form, r²SCAN sees the spin density only along the direction that is being tested, so a tilt of the spins away from that direction has no exchange field. Symmetry lets the spins cant when they lie along some of these directions. The projected form leaves out the energy of that canting, which can exceed the whole anisotropy, and reverse its sign. Second variation in the multicollinear form, which includes canting but can also give an ion a false anisotropy, above all one of spin ½, would make the whole energy along a less that along c −0.0108 meV per magnetic atom, in place of −0.0066.", "The finest k-mesh has 784 points, with a smearing of 0.05 eV. The directions are compared by their free energies at that smearing. The PAW data and the cutoff, of 627 eV, are the defaults of the DFT code."]}, "run_times": {"this_property": ["r²SCAN single point (10 atoms, 98 k-points, spin-polarised): 11 s on 4 vCPUs (Intel Xeon).", "NumPy and SciPy, dipolar sum over the spin density: 5 s on 4 vCPUs (Intel Xeon).", "r²SCAN single point with force-theorem magnetic anisotropy, continued from the converged state, 3 runs (10 atoms, 98 k-points, spin-polarised): from 28 s to 1.8 min (784-point k-mesh for the non-self-consistent bands) on 4 vCPUs (Intel Xeon), summing to 3.6 min.", "Together these used 15 vCPU-minutes."]}}